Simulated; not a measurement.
{"formula": "BaTiO3", "space_group": "P4mm", "property": "a dopant's or impurity's charge states, levels and formation energy", "of": {"defect": "interstitial Al"}, "series": ["Guests between the atoms in BaTiO3 (P4mm)", "Al between the atoms in different crystals"], "results": {"r²SCAN": {"method": {"name": "r²SCAN supercell at one k-point, searched from several starting structures in PBEsol, corrected for its size, and set against HSE06's band edges, with the energies of the states that are stable or nearly so from a larger supercell of 130 atoms", "program": "VASP 6.6.1 for the supercells and the alignment of the band edges, and our DFT code for the host's permittivities, gap in HSE06 and competing phases, with our own scripts for the search, the relaxations and the size correction", "known_error": "As it's run here, against 10 measured levels of interstitials (all in Si or Ge), this method was 0.08 eV off on average, or 7% of the gap (18% at worst), where guessing mid-gap is 27% off. Any that it didn't find in the gap (2) count as at its edge. That passed our mark. The tests of the method as it's run here weren't blind: the calculation, and our rules for which values count, were refined after results on those cases had been seen, though nothing was fitted to them. Formation energies were checked only for 8 interstitial 3d metals in Si, and were 0.43 eV (16%) from measured ones on average, and mostly too low.", "formation_energies": "They are VASP's, all lowered by 0.40 eV, which is our DFT code's difference from it on single points at a charge of +3, each with its own elements. That is because VASP's PAW files here are lighter. The codes' difference can change with the guest's valence and bonds, so at another charge most of that shift may not apply."}, "values": {"host_band_gap_in_HSE06_eV": 3.31, "stable_charges": [3, 2, 1, 0], "further_charges_may_be_stable": true, "transition_levels": [{"charges": "+3/+2", "rests_on": "a hydrogen-like model with r²SCAN's band mass", "above_valence_band_eV": 3.3, "below_conduction_band_eV": 0.01, "kind": "shallow donor"}, {"charges": "+2/+1", "rests_on": "a hydrogen-like model with r²SCAN's band mass", "above_valence_band_eV": 3.3, "below_conduction_band_eV": 0.0, "kind": "shallow donor"}, {"charges": "+1/0", "rests_on": "a hydrogen-like model with r²SCAN's band mass", "above_valence_band_eV": 3.31, "below_conduction_band_eV": 0.0, "kind": "shallow donor"}], "formation_energy_with_fermi_level_at_valence_band_top_eV": {"+3": -6.38, "+2": -3.09, "+1": 0.22, "0": 3.52}, "formation_energy_with_fermi_level_in_mid_gap_eV": -1.42, "growth_for_these_energies": {"favours_the_defect": "most", "chemical_potentials_from_elements_at_0_K_eV": {"Al": -0.64}, "in_equilibrium_with": ["solid Ti₃Al₂O from Alexandria", "solid Ba₂TiO₄ from the Materials Project", "solid BaAl₂O₄ from the Materials Project"]}}, "bader_charges": {"method": "Bader's partition of r²SCAN's density in our DFT code, on VASP's structures and spins, in units of e. They are usually much smaller than formal charges.", "by_the_cell's_charge": {"+3": {"guest": 2.54, "nearest_neighbours": [{"element": "O", "count": 4, "mean_charge": -1.47, "in_the_perfect_crystal": -1.3}]}}}, "second_code": {"method": "Our DFT code repeated the stable states in r²SCAN as single points on VASP's structures and spins, with its own PAW files and its own energies of the elements. It then searched each for a lower electronic state, with the spin free and the atoms held. The structures, the band edges, any change in a larger supercell and any hydrogen-like estimate are taken from the first calculation, so those aren't checked.", "formation_energy_from_the_elements_in_mid_gap": {"dft_eV": -2.06, "difference_as_percent": -24.3}, "search_by_charge": {"+3": "It found no state more than 0.05 eV lower."}}}, "HSE06": {"method": {"name": "HSE06 supercell at one k-point, with the atoms relaxed from where r²SCAN left them after a search in PBEsol, and corrected for its size, with r²SCAN's changes of energy in a larger supercell of 130 atoms", "program": "Our DFT code, after the semilocal runs in VASP 6.6.1, with our own scripts for the search, the relaxations and the size correction", "known_error": "As it's run here, against 9 measured levels of interstitials (all in Si or Ge), this method was 0.13 eV off on average, or 12% of the gap (28% at worst), where guessing mid-gap is 26% off. Any that it didn't find in the gap (2) count as at its edge. That missed our pass mark, since it lacked over a fifth of the levels. It gave no value for 1 more. The tests of the method as it's run here weren't blind: the calculation, and our rules for which values count, were refined after results on those cases had been seen, though nothing was fitted to them."}, "values": {"host_band_gap_eV": 3.35, "stable_charges": [3, 2, 1, 0], "further_charges_may_be_stable": true, "transition_levels": [{"charges": "+3/+2", "rests_on": "a hydrogen-like model with r²SCAN's band mass", "above_valence_band_eV": 3.35, "below_conduction_band_eV": 0.0, "kind": "shallow donor"}, {"charges": "+2/+1", "rests_on": "a hydrogen-like model with r²SCAN's band mass", "above_valence_band_eV": 3.35, "below_conduction_band_eV": 0.0, "kind": "shallow donor"}, {"charges": "+1/0", "rests_on": "a hydrogen-like model with r²SCAN's band mass", "above_valence_band_eV": 3.35, "below_conduction_band_eV": 0.0, "kind": "shallow donor"}]}}, "DD-RSH-CAM": {"method": {"name": "DD-RSH-CAM supercell at one k-point, with the atoms relaxed from where r²SCAN left them after a search in PBEsol, and corrected for its size, with r²SCAN's changes of energy in a larger supercell of 130 atoms", "program": "Our DFT code, after the semilocal runs in VASP 6.6.1, with our own scripts for the search, the relaxations and the size correction", "known_error": "As it's run here, against 9 measured levels of interstitials (all in Si or Ge), this method was 0.23 eV off on average, or 20% of the gap (54% at worst), and mostly too high, where guessing mid-gap is 26% off. Any that it didn't find in the gap (2) count as at its edge. That missed our pass mark, since it lacked over a fifth of the levels. It gave no value for 1 more. The tests of the method as it's run here weren't blind: the calculation, and our rules for which values count, were refined after results on those cases had been seen, though nothing was fitted to them."}, "values": {"host_band_gap_eV": 4.31, "stable_charges": null, "transition_levels": [{"charges": "+3/+2", "above_valence_band_eV": 4.06, "below_conduction_band_eV": 0.26}, {"charges": "+2/+1", "above_valence_band_eV": null, "below_conduction_band_eV": null}, {"charges": "+1/0", "above_valence_band_eV": null, "below_conduction_band_eV": null}], "capture_of_a_carrier": {"charge_before": 2, "captures": "hole", "zero_phonon_line_eV": 4.06, "relaxation_energy_eV": 1.32, "mean_phonon_energy_meV": 88, "huang_rhys_factor": 15.0, "classical_barrier_to_nonradiative_capture_eV": 1.43, "emission_peak_if_radiative_eV": 2.74, "emission_width_at_300_K_eV": 0.83}}}}, "formation_energy_from_the_elements_in_mid_gap": {"about": "The guest comes from its element at 0 K, and any atom that it replaces returns to its own, so no compound limits their chemical potentials. The Fermi level is in the middle of HSE06's gap, and each method has its own lowest charge there. The elements have r²SCAN's structures and magnetic orders in each method, but for weak moments and moves worth under 0.05 eV, and any change that r²SCAN found in a larger supercell is added in each. Unless it's noted otherwise, the r²SCAN and rev-vdW-DF2 values are VASP's, shifted by our DFT code's difference from it on single points in r²SCAN. The HSE06 value comes from the same code and supercells as its levels, with no dispersion forces. The rev-vdW-DF2 value comes from single points in VASP on r²SCAN's structures and spins, at each charge within 0.5 eV of the lowest in r²SCAN. HSE06's and rev-vdW-DF2's formation energies haven't been checked against measurements. The shift of VASP's values is 0.40 eV downwards.", "r²SCAN": {"program": "VASP, shifted towards our DFT code", "charge": 3, "energy_eV": -2.06}, "HSE06": {"program": "our DFT code", "charge": 3, "energy_eV": -2.14, "by_charge_with_fermi_level_at_valence_band_top_eV": {"+3": -7.17}}, "rev-vdW-DF2": {"program": "VASP, shifted towards our DFT code", "charge": 3, "energy_eV": -1.63}, "agreement": {"on_the_sign": "they agree", "spread_eV": 0.51, "spread_as_percent_of_the_mean_size": 26}}, "explaining_quantities": {"about": "These are for the first supercell, and the charges that came out stable, except those whose energy is only an estimate. Each functional relaxes from the last one's structure, and stops once it's predicted to gain under 8 meV more (16 in r²SCAN, after its first step), so distances may be a few hundredths of an Å off its own minimum, or still the last one's. One k-point can split bonds that should be equal, by as much as 6% for a soft centre in a narrow gap, and so a splitting of that size doesn't show a real distortion. A guest's move off its site may be false too. Orbitals are Kohn–Sham ones at the supercell's one k-point, which misses the band edges, and count from that functional's own valence-band top with no correction for the cell's charge, so they aren't transition levels. The nearest atoms needn't all be bonded.", "host_band_edges_on_r²SCAN's_structure_with_the_mean_potentials_aligned": {"r²SCAN": {"valence_band_top_eV": 0.0, "conduction_band_bottom_eV": 2.18}, "HSE06": {"valence_band_top_eV": -0.72, "conduction_band_bottom_eV": 2.58}}, "r²SCAN": {"moments_and_shares": "within VASP's atomic spheres", "by_charge": {"+3": {"nearest_atoms_Å": {"O": [1.78, 1.78, 1.78, 1.78]}, "largest_move_of_a_host_atom_Å": 0.59, "the_cell's_moment_μB": 0, "highest_filled_orbital": {"eV": -0.46, "percent_on_the_guest": 0}, "lowest_empty_orbital": {"eV": 2.44, "percent_on_the_guest": 0}}}}, "HSE06": {"moments_and_shares": "Hirshfeld's and Voronoi's, in our DFT code", "by_charge": {"+3": {"nearest_atoms_Å": {"O": [1.78, 1.79, 1.79, 1.79]}, "largest_move_of_a_host_atom_Å": 0.63, "the_cell's_moment_μB": 0, "highest_filled_orbital": {"eV": -0.5, "percent_on_the_guest": 0}, "lowest_empty_orbital": {"eV": 3.68, "percent_on_the_guest": 0}}}}, "DD-RSH-CAM": {"moments_and_shares": "Hirshfeld's and Voronoi's, in our DFT code", "by_charge": {"+3": {"is_settled": false, "nearest_atoms_Å": {"O": [1.77, 1.78, 1.78, 1.78]}, "largest_move_of_a_host_atom_Å": 0.64, "the_cell's_moment_μB": 0, "highest_filled_orbital": {"eV": -0.5, "percent_on_the_guest": 0}, "lowest_empty_orbital": {"eV": 4.66, "percent_on_the_guest": 0}}, "+2": {"is_settled": false, "nearest_atoms_Å": {"O": [1.77, 1.77, 1.77, 1.77]}, "largest_move_of_a_host_atom_Å": 0.65, "the_cell's_moment_μB": 1, "moment_on_the_guest_μB": 0.0, "highest_filled_orbital": {"eV": 1.67, "percent_on_the_guest": 0}, "lowest_empty_orbital": {"eV": 4.6, "percent_on_the_guest": 0}}}}}, "structure": {"host": {"relaxed_in": "r²SCAN", "relaxed_by": "our DFT code", "cell": {"a": 3.972, "c": 4.113}, "sites": [["Ba", "1a", 0, 0, 0], ["Ti", "1b", 0.5, 0.5, 0.4818], ["O", "1b", 0.5, 0.5, 0.0394], ["O", "2c", 0.5, 0, 0.5223]], "starting_structure": "a measured one from the Crystallography Open Database"}, "defect_in_r²SCAN": {"supercell_vectors_Å": [[-3.972, -7.944, -4.113], [3.972, -7.944, 4.113], [-7.944, 3.972, 4.113]], "the_16_nearest_atoms_from_the_guest_by_charge_Å": {"+3": [["O", 0.01, -1.78, 0.0], ["O", -0.01, 1.78, 0.03], ["O", 1.78, 0.0, 0.03], ["O", -1.78, 0.0, 0.02], ["Ba", 0.01, 0.03, 2.56], ["Ba", -0.03, -0.02, -2.6], ["Ti", 2.04, 2.06, -0.18], ["Ti", 2.05, -2.06, -0.2], ["Ti", -2.06, -2.05, -0.18], ["Ti", -2.07, 2.06, -0.19], ["O", 1.95, 1.96, -2.0], ["O", -1.98, 1.98, -2.0], ["O", -1.98, -1.98, -2.01], ["O", 1.98, -1.97, -2.02], ["O", -1.95, -1.95, 2.14], ["O", 1.97, -1.97, 2.19]]}}}, "notes": {"on all the methods": ["By its imaginary polar vibration the perfect crystal would distort at 0 K, and these numbers are for the undistorted form.", "Charges from +3 to +1 were calculated, in a supercell of 60 atoms whose images lie 9.8 Å apart. There, at one mean-value k-point, away from Γ, VASP relaxed 22 defect structures with PBEsol, and then, with r²SCAN, the best at each charge that the defect held. A relaxation stops, often at its first step in the second functional, once it is predicted to gain under 4 meV more in the first or 8 meV in the second (16 after its first step), and that gain is counted. One that runs out of steps may have up to 50 meV left. The size correction (after Kumagai and Oba) uses a static permittivity taken as 21 to over 200 by axis. In our DFT code's perturbation theory with r²SCAN a polar vibration is imaginary, at 130i cm⁻¹, so the crystal has no static permittivity of its own, and that vibration is taken as real and very soft. Of the structures in PBEsol, 12 began from random places, at a charge of +3. Where PBEsol left other forms near the best there, the lowest few were relaxed in r²SCAN too. That stage found no clearly lower state that is counted.", "Only its likeliest places and some random ones were calculated, so a lower one may have been missed.", "A guest that takes a host atom's site, and leaves that atom between the others, can count as this defect too, but the search often misses such forms. The values aren't compared with those of the two as separate defects, which may cost less.", "Only the nearest neighbours are listed, so longer bonds may be left out.", "Every value leaves out spin–orbit coupling, which in r²SCAN hardly changes the host's gap.", "The host was relaxed with its symmetry kept. On a coarser k-mesh that both codes took, VASP's gap with the supercell's PAW files differs from our DFT code's in HSE06 by −0.095 eV (−2.9%), and in DD-RSH-CAM by −0.104 eV (−2.4%). The conduction-band bottom is set by our DFT code's gap, so depths below it from VASP's cells would change by as much against VASP's own.", "DD-RSH-CAM's share of exact exchange comes from the electronic permittivity in r²SCAN, and wasn't made self-consistent. Fitted to the screening in the random-phase approximation on r²SCAN's bands, its inverse range is 1.45 Å⁻¹.", "The search can still miss a lower structure. In 91 settled defects of a random sample, twelve further random starting structures at each charge that they held lowered the least energy at some Fermi level by over 0.1 eV in 11, in r²SCAN's first supercell. The median of those falls was 0.4 eV (17% of the gap), and the largest 1.9 eV. Counting unstable charges too, 27 of 424 states fell by over 0.1 eV. This record's values include no such further random structures.", "To scale any error here, 0.1 eV is 3% of this crystal's gap in HSE06. The tests and other runs of ours that the methods' notes cite mostly used earlier builds of the programs."], "on r²SCAN": ["Aligned by the mean electrostatic potential, HSE06's valence-band top lies 0.73 eV below r²SCAN's, and its conduction-band bottom 0.40 eV above r²SCAN's, whose gap is 2.18 eV with the supercell's settings. Unless it is said below, a deep level stays put while those edges move, so its depth changes by that edge's shift.", "With r²SCAN, VASP also relaxed the states that are stable or nearly so in a larger supercell, of 130 atoms whose images lie 12.6 Å apart, and corrected them likewise. That changed their energies by −0.04 eV at +3. The results include those changes, while the structures are the first cell's. Any other charge takes the change of the nearest one that was repeated. Counting from the valence-band top, the first cell alone gave (+3/+2) shallow, under 0.01 eV from the conduction-band bottom by a hydrogen-like model; (+2/+1) shallow, under 0.01 eV from the conduction-band bottom by a hydrogen-like model; (+1/0) shallow, under 0.01 eV from the conduction-band bottom by a hydrogen-like model.", "The level (+3/+2) is shallow: no deeper state of its electron was found by a search that began in PBEsol, and a hydrogen-like model with a calculated band mass of 0.67 free-electron masses binds it by under 0.01 eV. The level (+2/+1) is shallow: no deeper state of its electron was found by a search that began in PBEsol, and a hydrogen-like model with a calculated band mass of 0.67 free-electron masses binds it by under 0.01 eV. The level (+1/0) is shallow: no supercell had that charge, and a hydrogen-like model with a calculated band mass of 0.67 free-electron masses binds it by under 0.01 eV.", "At a charge of +3, it has 4 O at 1.78 Å.", "From its element at 0 K, whatever else that would form, it costs 0.64 eV less.", "No run was made at a charge of 0, so a deeper state there isn't ruled out. No run was made at a negative charge, since the search stops where PBEsol shows no level of the defect's own for more electrons, so such a state isn't ruled out.", "O₂ is taken as no richer than at 1000 K and 1 bar, and all else is at 0 K. With the Fermi level less than 2.13 eV above the valence-band top its energy is below zero, so it would form until it had pushed the Fermi level back.", "In such a compound of Ti, HSE06's gap may be too wide as well as too narrow, and the levels' depths err with it. The edges' error also passes into the formation energies of charged states, and of those with a shallow or localised carrier.", "The chemical potentials rest on energies at 0 K in r²SCAN, by our DFT code, of the elements, the host and any competing phases, each relaxed within its symmetry and searched for lower magnetic states in small cells. Those phases were picked from lists of known and predicted crystals by earlier calculations and learned potentials' estimates, so one may have been missed. Unmeasured cells that seem to be only the host with a little of the guest weren't counted.", "The potentials depend on a compound of which our lists have no measured structure. If it isn't really so stable, the defect would usually cost less."], "on HSE06": ["Our DFT code then relaxed the perfect cell and two of the defect's structures in HSE06, on the same lattice. The perfect cell's atoms moved by up to 0.03 Å, which gained 0.16 eV, and the defect's structures were given the same moves beforehand. The valence-band top and the gap of 3.35 eV are HSE06's by our DFT code for the crystal's own cell, whose atoms were relaxed likewise, but on a k-mesh and with its symmetry kept. That widened the gap by 0.04 eV.", "At each structure's end our DFT code searched for a lower electronic state, with the net spin free. The atoms were held in that search, so it can miss a state that is lower only once they have moved. For the states that count it found none more than 0.03 eV lower.", "With r²SCAN, VASP also relaxed the states that are stable or nearly so in a larger supercell, of 130 atoms whose images lie 12.6 Å apart, and corrected them likewise. That changed their energies by −0.04 eV at +3. HSE06 wasn't run in that cell, and its energies at those charges are given the same changes. Any other charge takes the change of the nearest one that was repeated.", "As the Fermi level rises through the gap, the defect's charge goes from +3 to +2, then +1, then 0. (+3/+2) is shallow: no deeper state of its electron was found, and a hydrogen-like model with a calculated band mass of 0.67 free-electron masses binds it by under 0.01 eV. (+2/+1) is shallow: no deeper state of its electron was found, and a hydrogen-like model with a calculated band mass of 0.67 free-electron masses binds it by under 0.01 eV. (+1/0) is shallow: no supercell had that charge, and a hydrogen-like model with a calculated band mass of 0.67 free-electron masses binds it by under 0.01 eV. No negative state was found to be stable in the gap.", "Counting from the valence-band top, the study from r²SCAN's energies, in HSE06's gap of 3.31 eV on r²SCAN's structure, has (+3/+2) shallow, under 0.01 eV from the conduction-band bottom by a hydrogen-like model; (+2/+1) shallow, under 0.01 eV from the conduction-band bottom by a hydrogen-like model; (+1/0) shallow, under 0.01 eV from the conduction-band bottom by a hydrogen-like model.", "At a charge of +3, it has 4 O at 1.79 Å.", "The defect's own relaxation in HSE06 gained 0.04 eV at +3 and 0.20 eV at +2.", "No run was made at a charge of 0, so a deeper state there isn't ruled out. No run was made at a negative charge, since the search stops where PBEsol shows no level of the defect's own for more electrons, so such a state isn't ruled out.", "A shallow level's depth isn't the hybrid's own, since the model takes the mass and permittivity that the study in r²SCAN used. In such a compound of Ti, HSE06's gap may be too wide as well as too narrow, and the levels' depths err with it."], "on DD-RSH-CAM": ["Our DFT code then relaxed the perfect cell and two of the defect's structures in DD-RSH-CAM, on the same lattice. The perfect cell's atoms moved by up to 0.04 Å, which gained 0.24 eV, and the defect's structures were given the same moves beforehand. The valence-band top and the gap of 4.31 eV are DD-RSH-CAM's by our DFT code for the crystal's own cell, whose atoms were relaxed likewise, but on a k-mesh and with its symmetry kept. That widened the gap by 0.05 eV. DD-RSH-CAM's share of exact exchange falls from 100% at short range to 18% at long range, which is the inverse of the crystal's electronic permittivity, and is half way between at 0.3 Å. Where a band edge is made of d levels whose shell isn't full, DD-RSH-CAM's gap can be far too wide: by 1 to 3 eV in the monoxides from MnO to NiO (Liu et al., 2020, J. Phys.: Condens. Matter 32, 015502). In our tests it is 0.7 eV too wide in TiO₂, whose shell is empty, and in LiCoO₂, whose cobalt has no moment, it is 6.5 eV where HSE06 gives 4.2.", "At each structure's end our DFT code searched for a lower electronic state, with the net spin free. The atoms were held in that search, so it can miss a state that is lower only once they have moved. For the states that count it found none more than 0.03 eV lower.", "With r²SCAN, VASP also relaxed the states that are stable or nearly so in a larger supercell, of 130 atoms whose images lie 12.6 Å apart, and corrected them likewise. That changed their energies by −0.04 eV at +3. DD-RSH-CAM wasn't run in that cell, and its energies at those charges are given the same changes. Any other charge takes the change of the nearest one that was repeated.", "As the Fermi level rises through the gap, the defect's charge seems to go from +3 to +2, then +1, then 0. (+3/+2) lies 4.06 eV above the valence-band top and 0.26 eV below the conduction-band bottom. (+2/+1) isn't settled: at a charge of +1, a further electron may well be held like the one before it, but this method can't show by how much. (+1/0) isn't settled: at a charge of +1, a further electron may well be held like the one before it, but this method can't show by how much. It isn't known whether the defect can turn negative.", "Counting from the valence-band top, the study from r²SCAN's energies, in HSE06's gap of 3.3 eV, has (+3/+2) shallow, under 0.01 eV from the conduction-band bottom by a hydrogen-like model; (+2/+1) shallow, under 0.01 eV from the conduction-band bottom by a hydrogen-like model; (+1/0) shallow, under 0.01 eV from the conduction-band bottom by a hydrogen-like model.", "At a charge of +3, it has 4 O at 1.78 Å. At a charge of +2, with one unpaired electron and 81% of the atoms' spin on one Ti, it has 4 O at 1.77 Å.", "The defect's own relaxation in DD-RSH-CAM gained 0.06 eV at +3 and 0.63 eV at +2.", "At a charge of +2 the defect can capture a hole from the valence-band top, which frees 4.06 eV. The atoms then move, by 1.5 amu^½ Å in mass-weighted distance, and give 1.32 eV to phonons, so the emission peaks at 2.74 eV. Of that relaxation, 0.53 eV is the correction for the cell's size, mostly for the ions' polarisation beyond it. The motion and its forces are only those within the cell. By the forces that set off that motion, the phonons' mean energy is 88 meV, and so the Huang–Rhys factor is 15. That makes the band 0.80 eV wide at half its height in the cold, and 0.83 eV at 300 K. The two states' parabolas cross 1.4 eV up, which is the classical barrier to capture without light. Any error in DD-RSH-CAM's gap passes into these energies. Stiff modes rule the phonons' mean energy, so the Huang–Rhys factor is a lower bound. This hybrid's light, as it's calculated here, wasn't checked against measurement."]}, "run_times": ["HSE06 single point, with a search for lower states, in our DFT code (60 atoms): 20 s on one H200.", "HSE06 relaxation, with a search for lower states, in our DFT code (60 atoms): 17 s on one H200.", "HSE06 band edges of the host in our DFT code (5 atoms): 8 s on 16 vCPUs (AMD EPYC).", "HSE06 relaxation of the host's own cell in our DFT code (5 atoms): 14 s on 8 vCPUs (AMD EPYC).", "HSE06 band edges of the host in our DFT code (5 atoms): 40 s on 8 vCPUs (Intel Xeon).", "HSE06 relaxation, with a search for lower states, in our DFT code, 2 runs (61 atoms): 434 to 1,201 s each on 8 vCPUs (Intel Xeon).", "DD-RSH-CAM single point, with a search for lower states, in our DFT code (60 atoms): 43 s on one H200.", "DD-RSH-CAM relaxation, with a search for lower states, in our DFT code (60 atoms): 17 s on one H200.", "DD-RSH-CAM band edges of the host in our DFT code (5 atoms): 9 s on 16 vCPUs (AMD EPYC).", "DD-RSH-CAM relaxation of the host's own cell in our DFT code (5 atoms): 21 s on 8 vCPUs (AMD EPYC).", "DD-RSH-CAM band edges of the host in our DFT code (5 atoms): 21 s on 8 vCPUs (AMD EPYC).", "DD-RSH-CAM relaxation, with a search for lower states, in our DFT code, 2 runs (61 atoms): 832 to 5,434 s each on 8 vCPUs (Intel Xeon).", "DD-RSH-CAM single point, with a search for lower states, in our DFT code (61 atoms): 185 s on 8 vCPUs (AMD EPYC).", "HSE06 single point of a reference in our DFT code (1 atoms): 11 s on 8 vCPUs (AMD EPYC).", "r²SCAN single point, with a search for lower states, in our DFT code, 2 runs (60 to 61 atoms): 31 to 35 s each on 8 vCPUs (AMD EPYC).", "r²SCAN single point of a reference in our DFT code (1 atoms): 3 s on 8 vCPUs (AMD EPYC)."]}